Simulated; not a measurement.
{"formula": "RaGa2SiS6", "space_group": "P1", "property": "electric field gradients and quadrupole couplings", "method": {"name": "r²SCAN", "program": "dft", "known_error": "In our tests on 74 crystals, 83 quadrupole couplings of various elements lay typically 10% from the measured ones, and within 25% four times in five, though small ones can be far off."}, "notes": ["The gradients are for atoms at rest. Vzz is the tensor's principal value of largest size. A coupling is the size of eQVzz/h, for the isotope's tabulated quadrupole moment Q (Stone, IAEA, INDC(NDS)-0833, 2021). A site's number counts its element's sites in the structure's order.", "We haven't compared a gradient at Ra with measurement, so the known error doesn't cover it.", "The values leave out spin–orbit coupling.", "The remaining notes are on the crystal's structure and ground state.", "Nearly all the compounds of Ra from which the hull is built are copies of like elements' compounds, so a missing competing phase is likelier than usual.", "The gap in r²SCAN is typically 20 to 30% too narrow, by our tests."], "caution": "Some of these results are doubtful; see the notes after them.", "structure": {"cell": {"a": 6.228, "b": 6.292, "c": 6.444, "alpha": 99.58, "beta": 103.38, "gamma": 98.5}, "sites": [["Ra", "1a", 0, 0, 0], ["Ga", "1a", 0.5281, 0.3821, 0.8144], ["Ga", "1a", 0.7871, 0.5234, 0.4082], ["Si", "1a", 0.3712, 0.8065, 0.5467], ["S", "1a", 0.113, 0.5873, 0.2927], ["S", "1a", 0.2489, 0.1081, 0.575], ["S", "1a", 0.4212, 0.7179, 0.856], ["S", "1a", 0.5669, 0.2576, 0.1287], ["S", "1a", 0.6758, 0.8557, 0.4517], ["S", "1a", 0.8633, 0.4341, 0.7385]], "relaxed_in": "r²SCAN", "starting_structure": "a guess, made by putting other elements into another crystal's structure, with its cell estimated from like compounds, by learned potentials and a fit to DFT's volumes"}, "values": {"sites": {"Ra": {"Vzz_1e21_V_per_m2": 3.62, "asymmetry": 0.84}, "Ga1": {"Vzz_1e21_V_per_m2": -3.49, "asymmetry": 0.43, "Vzz_axis": "at 25° to its shortest bond (to S)", "isotope": "69Ga", "quadrupole_coupling_size_MHz": 14.4, "highest_NQR_line_MHz": 7.44}, "Ga2": {"Vzz_1e21_V_per_m2": -3.68, "asymmetry": 0.92, "Vzz_axis": "at 31° to its shortest bond (to S)", "isotope": "69Ga", "quadrupole_coupling_size_MHz": 15.2, "highest_NQR_line_MHz": 8.62}, "Si": {"Vzz_1e21_V_per_m2": 0.66, "asymmetry": 0.02}, "S1": {"Vzz_1e21_V_per_m2": 10.3, "asymmetry": 0.99, "isotope": "33S", "quadrupole_coupling_size_MHz": 17.2, "highest_NQR_line_MHz": 9.92}, "S2": {"Vzz_1e21_V_per_m2": -10.4, "asymmetry": 0.97, "isotope": "33S", "quadrupole_coupling_size_MHz": 17.5, "highest_NQR_line_MHz": 10.0}, "S3": {"Vzz_1e21_V_per_m2": -11.2, "asymmetry": 0.75, "isotope": "33S", "quadrupole_coupling_size_MHz": 18.9, "highest_NQR_line_MHz": 10.3}, "S4": {"Vzz_1e21_V_per_m2": -9.91, "asymmetry": 0.93, "isotope": "33S", "quadrupole_coupling_size_MHz": 16.6, "highest_NQR_line_MHz": 9.44}, "S5": {"Vzz_1e21_V_per_m2": -11.1, "asymmetry": 0.85, "isotope": "33S", "quadrupole_coupling_size_MHz": 18.7, "highest_NQR_line_MHz": 10.4}, "S6": {"Vzz_1e21_V_per_m2": -11.2, "asymmetry": 0.59, "isotope": "33S", "quadrupole_coupling_size_MHz": 18.7, "highest_NQR_line_MHz": 9.89}}}, "ground_state": {"method": "r²SCAN", "program": "dft", "energy_above_hull_meV_per_atom": 0, "magnetic_order": "none"}, "notes_on_the_results": {"notes": ["By Löwdin's projections, Ga1's p orbital along the axis of Vzz holds 0.58 electrons, and the two across it 0.56 each on average; Ga2's p orbital along the axis of Vzz holds 0.59 electrons, and the two across it 0.55 each on average. These counts move charge from anions to cations, so they compare only between sites with like neighbours, and to about 0.03 electron. In our tests an imbalance of under 0.2 electron followed the gradient poorly.", "Where the asymmetry is near 1, Vzz's sign and axis say little."]}, "run_times": {"this_property": ["r²SCAN single point with electric field gradients (10 atoms, 180 k-points): 19 s on 16 vCPUs (Intel Xeon).", "r²SCAN single point (10 atoms, 180 k-points): 11 s on 16 vCPUs (AMD EPYC).", "Together these used 8.0 vCPU-minutes."]}}